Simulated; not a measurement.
{"formula": "SrCa3Ti4O12", "space_group": "Pm", "property": "effective masses", "method": {"name": "r²SCAN without spin–orbit coupling or phonons, as the bare bands' conductivity masses, averaged over each edge's carriers at 300 K", "program": "The DFT code and BoltzTraP2 26.3.1", "known_error": "We have no test on bands as narrow as its holes', whose masses depend strongly on the functional, and whose real carriers often hop as small polarons, while in our tests the electrons' masses of 12 semiconductors were 8% off HSE06's."}, "notes": ["A carrier's mass is the harmonic mean over directions.", "The distance to the next band is the least at one k-point, among the states within 0.1 eV of the edge.", "The calculated cell is nearly 2 copies of a smaller one. That folds the bands, so the next band can be the same one, brought from another wavevector.", "The remaining notes are on the crystal's structure and ground state.", "The gap in r²SCAN is typically 20 to 30% too narrow, by our tests."], "values": {"electron_mass_mₑ": 0.91, "electron_masses_by_direction_mₑ": {"along b": 0.61, "at 8° from [10−1]": 1.1, "at 8° from [101]": 1.3}, "electron_density_of_states_mass_mₑ": 1.7, "effective_density_of_conduction_states_at_300_K_per_cm3": 5.7e+19, "distance_to_the_next_conduction_band_eV": 0.0, "hole_mass_mₑ": 3.3, "hole_masses_by_direction_mₑ": {"at 4° from [101]": 2.1, "along b": 2.7, "at 4° from [10−1]": 18}, "hole_density_of_states_mass_mₑ": 6.3, "effective_density_of_valence_states_at_300_K_per_cm3": 4e+20, "distance_to_the_next_valence_band_eV": 0.02}, "structure": {"cell": {"a": 5.421, "b": 7.679, "c": 5.462, "beta": 89.87}, "sites": [["Sr", "1a", -0.0031, 0, -0.0026], ["Ca", "1a", 0.4854, 0, 0.5129], ["Ca", "1b", 0.497, 0.5, 0.4457], ["Ca", "1b", 0.9851, 0.5, 0.9358], ["Ti", "2c", 0.4865, 0.252, 0.9775], ["Ti", "2c", 0.9892, 0.2535, 0.4719], ["O", "1a", 0.5466, 0, 0.9554], ["O", "1a", 0.926, 0, 0.4778], ["O", "1b", 0.0665, 0.5, 0.4864], ["O", "1b", 0.4225, 0.5, 0.0045], ["O", "2c", 0.2179, 0.2267, 0.7586], ["O", "2c", 0.2865, 0.2126, 0.267], ["O", "2c", 0.7154, 0.291, 0.6954], ["O", "2c", 0.7848, 0.2871, 0.1919]], "relaxed_in": "r²SCAN", "starting_structure": "a calculated one from the Materials Project"}, "ground_state": {"method": "r²SCAN", "program": "dft", "energy_above_hull_meV_per_atom": 11, "magnetic_order": "none"}, "run_times": {"this_property": ["r²SCAN single point with band energies, 5 runs (20 atoms, 36 k-points): from 16 s (bands at 78 k-points) to 51 s (bands at 320 k-points) on 16 vCPUs (AMD EPYC), summing to 2.5 min.", "r²SCAN single point with band energies (20 atoms, 36 k-points, bands at 31 k-points): 41 s on 4 vCPUs (AMD EPYC).", "BoltzTraP2, band interpolation and Boltzmann transport (20 atoms, 12 bands, 629 irreducible k-points): 37 s on 4 vCPUs (AMD EPYC).", "Together these used 46 vCPU-minutes."]}}